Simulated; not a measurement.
{"series": "Ions by the loss of tBu from M(tBu), in the gas", "what_changes": "the central atom, M", "about": "These values are gathered from the members' own records, and the series may have further members that aren't given here. A pair of members is compared in the methods that have both. The methods disagree on it if two put it in opposite orders, each by more than any stated margin, and it's otherwise too close to tell if one is within that margin. Signs are counted likewise. A percentage is null where the mean size is within the margin. Agreement between methods doesn't show that they're right.", "quantities": [{"quantity": "the threshold at 0 K of dissociative attachment, with the electron on what is lost, in eV", "methods_and_checks": ["A threshold is the least energy that an electron has to bring for the parts at rest, with no barrier or resonance calculated, and a negative one means that the step gives out energy. Single points in PySCF, in a triple-zeta basis with diffuse functions (quadruple zeta for CCSD(T)), on ωB97X-D3(BJ) structures, with a shared spin–orbit shift and, unless the value is vertical, zero-point energy. A member may never have been made. Each ion has the lowest form that any start reached. Other isomers weren't searched for, and may lie lower. Thresholds of attachment aren't checked against measurements."], "members": [{"member": "e⁻ + Zn(tBu) → Zn + tBu⁻", "ωB97M-V": 0.34, "PBE0-D3(BJ)": 0.47, "r²SCAN-D4": 0.5, "B2GP-PLYP-D3(BJ)": 0.41, "CCSD(T)": 0.45}, {"member": "e⁻ + Al(tBu) → Al + tBu⁻", "ωB97M-V": 2.65, "PBE0-D3(BJ)": 2.54, "r²SCAN-D4": 2.37, "B2GP-PLYP-D3(BJ)": 2.58, "CCSD(T)": 2.52}, {"member": "e⁻ + Ga(tBu) → Ga + tBu⁻", "ωB97M-V": 2.26, "PBE0-D3(BJ)": 2.28, "r²SCAN-D4": 2.15, "B2GP-PLYP-D3(BJ)": 2.35, "CCSD(T)": 2.24}, {"member": "e⁻ + Sn(tBu) → Sn + tBu⁻", "note": "One determinant may give only part of the spin–orbit lowering of the free Sn, so thresholds that produce it may be too high.", "ωB97M-V": 1.89, "PBE0-D3(BJ)": 1.92, "r²SCAN-D4": 1.8, "B2GP-PLYP-D3(BJ)": 1.97, "CCSD(T)": 1.85}, {"member": "e⁻ + P(tBu) → P + tBu⁻", "ωB97M-V": 2.57, "PBE0-D3(BJ)": 2.64, "r²SCAN-D4": 2.49, "B2GP-PLYP-D3(BJ)": 2.51, "CCSD(T)": 2.39}, {"member": "e⁻ + As(tBu) → As + tBu⁻", "ωB97M-V": 2.2, "PBE0-D3(BJ)": 2.27, "r²SCAN-D4": 2.18, "B2GP-PLYP-D3(BJ)": 2.19, "CCSD(T)": 2.02}, {"member": "e⁻ + Te(tBu) → Te + tBu⁻", "ωB97M-V": 2.12, "PBE0-D3(BJ)": 2.19, "r²SCAN-D4": 2.04, "B2GP-PLYP-D3(BJ)": 2.13, "CCSD(T)": 2.01}], "agreement": {"margin": 0.05, "all methods": {"on_each_member's_sign": {"agree": 7, "disagree": 0}, "on_each_pair's_order": {"agree": 18, "disagree": 1, "too_close_to_tell": 2}}, "PBE0-D3(BJ) against ωB97M-V": {"on_each_member's_sign": {"agree": 7, "disagree": 0}, "on_each_pair's_order": {"agree": 19, "disagree": 1, "too_close_to_tell": 1}, "mean_difference": 0.04, "mean_absolute_difference_as_percent_of_the_mean_size": 3.6, "mean_absolute_difference_in_changes_between_members_as_percent_of_their_mean_size": 10.2}, "r²SCAN-D4 against ωB97M-V": {"on_each_member's_sign": {"agree": 7, "disagree": 0}, "on_each_pair's_order": {"agree": 19, "disagree": 1, "too_close_to_tell": 1}, "mean_difference": -0.0714, "mean_absolute_difference_as_percent_of_the_mean_size": 5.8, "mean_absolute_difference_in_changes_between_members_as_percent_of_their_mean_size": 17.9}, "B2GP-PLYP-D3(BJ) against ωB97M-V": {"on_each_member's_sign": {"agree": 7, "disagree": 0}, "on_each_pair's_order": {"agree": 21, "disagree": 0}, "mean_difference": 0.0157, "mean_absolute_difference_as_percent_of_the_mean_size": 2.8, "mean_absolute_difference_in_changes_between_members_as_percent_of_their_mean_size": 10.0}, "CCSD(T) against ωB97M-V": {"on_each_member's_sign": {"agree": 7, "disagree": 0}, "on_each_pair's_order": {"agree": 20, "disagree": 0, "too_close_to_tell": 1}, "mean_difference": -0.0786, "mean_absolute_difference_as_percent_of_the_mean_size": 5.5, "mean_absolute_difference_in_changes_between_members_as_percent_of_their_mean_size": 15.2}}}, {"quantity": "the threshold at 0 K of dissociative ionisation, in eV", "methods_and_checks": ["A threshold is the least energy that an electron has to bring for the parts at rest, with no barrier or resonance calculated, and a negative one means that the step gives out energy. Single points in PySCF, in a triple-zeta basis with diffuse functions (quadruple zeta for CCSD(T)), on ωB97X-D3(BJ) structures, with a shared spin–orbit shift and, unless the value is vertical, zero-point energy. A member may never have been made. Each ion has the lowest form that any start reached. Other isomers weren't searched for, and may lie lower. The check that follows covers only the members that are marked as within it. On 16 measured thresholds of dissociative ionisation (of halomethanes, three hydrides and three carbonyls), ωB97M-V is off by a mean of 0.25 eV (2.1%), which passes the limit of 3% that was set beforehand, as do its trends."], "members": [{"member": "e⁻ + Zn(tBu) → Zn⁺ + tBu + 2 e⁻", "ωB97M-V": 9.63, "PBE0-D3(BJ)": 9.53, "r²SCAN-D4": 9.7, "B2GP-PLYP-D3(BJ)": 9.56, "CCSD(T)": 9.81}, {"member": "e⁻ + Al(tBu) → Al⁺ + tBu + 2 e⁻", "ωB97M-V": 8.17, "PBE0-D3(BJ)": 8.38, "r²SCAN-D4": 8.3, "B2GP-PLYP-D3(BJ)": 8.32, "CCSD(T)": 8.47}, {"member": "e⁻ + Ga(tBu) → Ga⁺ + tBu + 2 e⁻", "ωB97M-V": 8.04, "PBE0-D3(BJ)": 8.07, "r²SCAN-D4": 8.08, "B2GP-PLYP-D3(BJ)": 8.15, "CCSD(T)": 8.2}, {"member": "e⁻ + Sn(tBu) → Sn⁺ + tBu + 2 e⁻", "ωB97M-V": 8.79, "PBE0-D3(BJ)": 8.83, "r²SCAN-D4": 8.82, "B2GP-PLYP-D3(BJ)": 8.89, "CCSD(T)": 8.97}, {"member": "e⁻ + P(tBu) → P⁺ + tBu + 2 e⁻", "ωB97M-V": 12.68, "PBE0-D3(BJ)": 12.91, "r²SCAN-D4": 12.88, "B2GP-PLYP-D3(BJ)": 12.71, "CCSD(T)": 12.86}, {"member": "e⁻ + As(tBu) → As⁺ + tBu + 2 e⁻", "note": "One determinant may give only part of the spin–orbit lowering of the free As⁺, so thresholds that produce it may be too high.", "ωB97M-V": 11.68, "PBE0-D3(BJ)": 11.85, "r²SCAN-D4": 11.91, "B2GP-PLYP-D3(BJ)": 11.73, "CCSD(T)": 11.81}, {"member": "e⁻ + Te(tBu) → Te⁺ + tBu + 2 e⁻", "ωB97M-V": 10.98, "PBE0-D3(BJ)": 10.94, "r²SCAN-D4": 10.83, "B2GP-PLYP-D3(BJ)": 10.88, "CCSD(T)": 10.86}], "agreement": {"margin": 0.05, "all methods": {"on_each_member's_sign": {"agree": 7, "disagree": 0}, "on_each_pair's_order": {"agree": 21, "disagree": 0}}, "PBE0-D3(BJ) against ωB97M-V": {"on_each_member's_sign": {"agree": 7, "disagree": 0}, "on_each_pair's_order": {"agree": 21, "disagree": 0}, "mean_difference": 0.0771, "mean_absolute_difference_as_percent_of_the_mean_size": 1.2, "mean_absolute_difference_in_changes_between_members_as_percent_of_their_mean_size": 7.0}, "r²SCAN-D4 against ωB97M-V": {"on_each_member's_sign": {"agree": 7, "disagree": 0}, "on_each_pair's_order": {"agree": 21, "disagree": 0}, "mean_difference": 0.0786, "mean_absolute_difference_as_percent_of_the_mean_size": 1.2, "mean_absolute_difference_in_changes_between_members_as_percent_of_their_mean_size": 6.8}, "B2GP-PLYP-D3(BJ) against ωB97M-V": {"on_each_member's_sign": {"agree": 7, "disagree": 0}, "on_each_pair's_order": {"agree": 21, "disagree": 0}, "mean_difference": 0.0386, "mean_absolute_difference_as_percent_of_the_mean_size": 0.9, "mean_absolute_difference_in_changes_between_members_as_percent_of_their_mean_size": 5.1}, "CCSD(T) against ωB97M-V": {"on_each_member's_sign": {"agree": 7, "disagree": 0}, "on_each_pair's_order": {"agree": 21, "disagree": 0}, "mean_difference": 0.144, "mean_absolute_difference_as_percent_of_the_mean_size": 1.8, "mean_absolute_difference_in_changes_between_members_as_percent_of_their_mean_size": 6.0}}}, {"quantity": "the threshold at 0 K of dissociative attachment, with the electron on what remains, in eV", "methods_and_checks": ["A threshold is the least energy that an electron has to bring for the parts at rest, with no barrier or resonance calculated, and a negative one means that the step gives out energy. Single points in PySCF, in a triple-zeta basis with diffuse functions (quadruple zeta for CCSD(T)), on ωB97X-D3(BJ) structures, with a shared spin–orbit shift and, unless the value is vertical, zero-point energy. A member may never have been made. Each ion has the lowest form that any start reached. Other isomers weren't searched for, and may lie lower. Thresholds of attachment aren't checked against measurements."], "members": [{"member": "e⁻ + Al(tBu) → Al⁻ + tBu", "ωB97M-V": 2.19, "PBE0-D3(BJ)": 1.79, "r²SCAN-D4": 1.56, "B2GP-PLYP-D3(BJ)": 2.13, "CCSD(T)": 2.07}, {"member": "e⁻ + Ga(tBu) → Ga⁻ + tBu", "note": "One determinant may give only part of the spin–orbit lowering of the free Ga⁻, so thresholds that produce it may be too high.", "ωB97M-V": 1.95, "PBE0-D3(BJ)": 1.7, "r²SCAN-D4": 1.5, "B2GP-PLYP-D3(BJ)": 2.03, "CCSD(T)": 1.98}, {"member": "e⁻ + Sn(tBu) → Sn⁻ + tBu", "ωB97M-V": 0.64, "PBE0-D3(BJ)": 0.43, "r²SCAN-D4": 0.21, "B2GP-PLYP-D3(BJ)": 0.7, "CCSD(T)": 0.6}, {"member": "e⁻ + P(tBu) → P⁻ + tBu", "ωB97M-V": 1.65, "PBE0-D3(BJ)": 1.63, "r²SCAN-D4": 1.49, "B2GP-PLYP-D3(BJ)": 1.71, "CCSD(T)": 1.69}, {"member": "e⁻ + As(tBu) → As⁻ + tBu", "ωB97M-V": 1.27, "PBE0-D3(BJ)": 1.24, "r²SCAN-D4": 1.09, "B2GP-PLYP-D3(BJ)": 1.34, "CCSD(T)": 1.3}, {"member": "e⁻ + Te(tBu) → Te⁻ + tBu", "ωB97M-V": 0.08, "PBE0-D3(BJ)": 0.03, "r²SCAN-D4": -0.13, "B2GP-PLYP-D3(BJ)": 0.15, "CCSD(T)": 0.13}], "agreement": {"margin": 0.05, "all methods": {"on_each_member's_sign": {"agree": 5, "disagree": 1}, "on_each_pair's_order": {"agree": 14, "disagree": 0, "too_close_to_tell": 1}}, "PBE0-D3(BJ) against ωB97M-V": {"on_each_member's_sign": {"agree": 5, "disagree": 0, "too_close_to_tell": 1}, "on_each_pair's_order": {"agree": 15, "disagree": 0}, "mean_difference": -0.16, "mean_absolute_difference_as_percent_of_the_mean_size": 12.3, "mean_absolute_difference_in_changes_between_members_as_percent_of_their_mean_size": 18.3}, "r²SCAN-D4 against ωB97M-V": {"on_each_member's_sign": {"agree": 5, "disagree": 1}, "on_each_pair's_order": {"agree": 14, "disagree": 0, "too_close_to_tell": 1}, "mean_difference": -0.343, "mean_absolute_difference_as_percent_of_the_mean_size": 26.5, "mean_absolute_difference_in_changes_between_members_as_percent_of_their_mean_size": 22.7}, "B2GP-PLYP-D3(BJ) against ωB97M-V": {"on_each_member's_sign": {"agree": 6, "disagree": 0}, "on_each_pair's_order": {"agree": 15, "disagree": 0}, "mean_difference": 0.0467, "mean_absolute_difference_as_percent_of_the_mean_size": 5.1, "mean_absolute_difference_in_changes_between_members_as_percent_of_their_mean_size": 5.0}, "CCSD(T) against ωB97M-V": {"on_each_member's_sign": {"agree": 6, "disagree": 0}, "on_each_pair's_order": {"agree": 15, "disagree": 0}, "mean_difference": -0.00167, "mean_absolute_difference_as_percent_of_the_mean_size": 4.0, "mean_absolute_difference_in_changes_between_members_as_percent_of_their_mean_size": 7.3}}}]}